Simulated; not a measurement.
{"formula": "C14H9NOS", "space_group": "P2_1", "property": "orbital make-up of the electronic states", "method": {"name": "r²SCAN+rVV10, with Löwdin's projections of the states", "program": "our DFT code", "known_error": "In our tests on 61 crystals, our DFT code and VASP agreed within 0.05 eV on a centre and 1 point on a share nine times in ten, but another choice of orbitals often changes a share by 10 to 60% of itself, and typically moves a centre by 0.1 eV, or by 0.3 for an early metal's d and 0.7 for a metal's p."}, "notes": ["Our DFT code projects the states on free atoms' orbitals, made orthogonal by Löwdin's method, and our own script averages over energy, so counts and shares are approximate.", "A shell's centre is the mean energy of the middle 80% of its filled states, over all its element's atoms, and its marks are the means around their 10% and 90% points. Its count includes its share of the bonds, so a formally empty shell has one too.", "What a shell has below the lowest energy that is counted, as in the 2s bands of N, O and F, is left out, so its count can be short.", "Energies are from the valence-band top, and states are counted down to −12 eV. A shell may have gaps between its marks, so its centre is a mean and needn't be a level. Weight in a distant band can pull a mark far out, and the centre too.", "The shares of the highest filled and the lowest empty state are means over any states that are degenerate with them. Those within 0.3 eV can differ, since a flatter band nearby can outweigh that state.", "The rest of the states lies in shells that aren't named, such as most elements' outer s, or in no orbital, as between the atoms.", "The remaining notes are on the crystal's structure and ground state.", "In a crystal of molecules, the gap in r²SCAN+rVV10 was typically 35 to 45% narrower than by G₀W₀ in our tests."], "values": {"filled_shells": {"C 2p": {"electrons_per_atom": 2.8, "centre_eV": -4.59, "lower_mark_eV": -9.4, "upper_mark_eV": -0.9}, "H 1s": {"electrons_per_atom": 0.7, "centre_eV": -5.52, "lower_mark_eV": -9.5, "upper_mark_eV": -2.6}, "O 2p": {"electrons_per_atom": 4.5, "centre_eV": -3.42, "lower_mark_eV": -6.5, "upper_mark_eV": -0.5}, "N 2p": {"electrons_per_atom": 3.5, "centre_eV": -3.22, "lower_mark_eV": -4.3, "upper_mark_eV": -1.9}, "S 3p": {"electrons_per_atom": 3.9, "centre_eV": -2.38, "lower_mark_eV": -6.8, "upper_mark_eV": -0.1}}, "shares_within_0.3_eV_of_the_valence_band_top_percent": {"C 2p": 54, "S 3p": 36, "O 2p": 8, "N 2p": 1, "the rest": 2}, "shares_within_0.3_eV_of_the_conduction_band_bottom_percent": {"C 2p": 70, "O 2p": 12, "N 2p": 9, "S 3p": 5, "the rest": 4}, "shares_of_the_highest_filled_state_percent": {"C 2p": 66, "S 3p": 22, "O 2p": 8, "the rest": 3}, "shares_of_the_lowest_empty_state_percent": {"C 2p": 71, "O 2p": 11, "N 2p": 10, "S 3p": 4, "the rest": 4}}, "structure": {"cell": {"a": 7.477, "b": 7.291, "c": 10.582, "beta": 107.21}, "sites": [["C", "2a", 0.015, 0, 0.2234], ["C", "2a", 0.0361, 0.8835, 0.0154], ["C", "2a", 0.066, 0.4098, 0.8967], ["C", "2a", 0.101, 0.52, 0.6847], ["C", "2a", 0.1458, 0.5578, 0.3381], ["C", "2a", 0.1703, 0.6447, 0.4595], ["C", "2a", 0.1982, 0.0655, 0.2531], ["C", "2a", 0.2202, 0.9493, 0.0462], ["C", "2a", 0.2873, 0.5673, 0.2775], ["C", "2a", 0.3015, 0.0417, 0.1652], ["C", "2a", 0.3253, 0.9178, 0.956], ["C", "2a", 0.3328, 0.7447, 0.5186], ["C", "2a", 0.4499, 0.6652, 0.3363], ["C", "2a", 0.4714, 0.7553, 0.4559], ["H", "2a", 0.0241, 0.311, 0.0767], ["H", "2a", 0.0175, 0.4827, 0.2931], ["H", "2a", 0.2087, 0.3605, 0.9189], ["H", "2a", 0.2634, 0.1339, 0.3462], ["H", "2a", 0.2719, 0.4986, 0.1841], ["H", "2a", 0.3488, 0.8147, 0.6117], ["H", "2a", 0.4442, 0.0906, 0.189], ["H", "2a", 0.4048, 0.3377, 0.5016], ["H", "2a", 0.4412, 0.1742, 0.7118], ["O", "2a", 0.2594, 0.4614, 0.711], ["N", "2a", 0.4085, 0.89, 0.8814], ["S", "2a", 0.0125, 0.1365, 0.4665]], "relaxed_in": "r²SCAN+rVV10", "starting_structure": "a measured one from the Crystallography Open Database"}, "ground_state": {"method": "r²SCAN+rVV10", "program": "our DFT code", "energy_above_hull_meV_per_atom": 245, "magnetic_order": "none"}, "notes_on_the_results": {"notes": ["The remaining notes are on the crystal's structure and ground state.", "Its volume ends 8% smaller and its cell's b ends 7% shorter than in the measured structure from which it began. The calculation leaves out thermal and zero-point expansion."]}, "run_times": {"this_property": ["Our DFT code, r²SCAN+rVV10 single point with density of states (52 atoms, 48 k-points, 384-point k-mesh for the density of states): 2.6 min on 16 vCPUs (AMD EPYC)."]}}